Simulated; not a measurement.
{"formula": "Ca2PbMgTe4", "space_group": "P2/m", "property": "refractive index and optical absorption", "method": {"name": "r²SCAN+rVV10 by independent particles, moved to HSE06's gap, without excitons, local fields, phonons or spin–orbit coupling", "program": "dft", "known_error": "In our tests on 54 crystals with direct gaps over 1.2 eV, it missed the refractive index measured below the gap by 3% on average, while Abbe numbers were about a quarter too high, and absorption near the edge was often only half the measured."}, "notes": ["If p, d or f levels of Pb and Te form a band edge, spin–orbit coupling mixes them, which can shrink the spread between polarisations.", "The onsets share the error of HSE06's gap. In our tests on 150 semiconductors to which it gave 1 to 4 eV, HSE06 missed the measured gap by 0.3 eV on average, and was up to about 1 eV too narrow in ionic ones.", "Coordinates of k are in the reciprocal axes of the conventional cell.", "The remaining notes are on the crystal's structure and ground state.", "With spin–orbit coupling a gap in r²SCAN+rVV10 is usually too narrow, so it needn't be nearer the real one than the gap without."], "caution": "Some of these results are doubtful; see the notes after them.", "values": {"refractive_index_at_long_wavelengths": 2.86, "electronic_permittivity": 8.19, "refractive_index_at_589_nm": 3.21, "refractive_index_at_589_nm_by_polarisation": {"at 5° from a": 3.15, "along b": 3.23, "nearly perpendicular to the ab plane": 3.26}, "birefringence_at_long_wavelengths": 0.059, "birefringence_at_589_nm": 0.108, "abbe_number": null, "onset_of_direct_absorption_at_1_per_μm_eV": 2.79, "onset_above_band_gap_eV": 0.64, "onset_of_direct_absorption_at_10_per_μm_eV": 3.05, "direct_absorption_at_589_nm_per_μm": 0, "efficiency_of_an_ideal_solar_cell_0.5_μm_thick_by_direct_absorption_percent": 5.9}, "structure": {"cell": {"a": 7.719, "b": 4.45, "c": 7.726, "beta": 109.33}, "sites": [["Ca", "1a", 0, 0, 0], ["Ca", "1f", 0, 0.5, 0.5], ["Pb", "1e", 0.5, 0.5, 0], ["Mg", "1g", 0.5, 0, 0.5], ["Te", "2m", 0.2515, 0, 0.7379], ["Te", "2n", 0.2605, 0.5, 0.2654]], "relaxed_in": "r²SCAN+rVV10", "starting_structure": "a calculated one from the Alexandria database"}, "ground_state": {"method": "r²SCAN+rVV10", "program": "dft", "energy_above_hull_meV_per_atom": 52, "magnetic_order": "none"}, "notes_on_the_results": {"notes": ["Every transition is moved up by 0.22 eV, which makes the least direct gap 2.64 eV, as in HSE06. The band gap in HSE06 is 2.14 eV, and without phonons nothing is absorbed between the two.", "The transition across r²SCAN+rVV10's least direct gap, at the zone-boundary point k = (0, 0, 0.5), is allowed: its Kane energy 2|p|²/m is 1.47 eV, as a mean over polarisations.", "Some polarisation reaches 1 per μm at 2.68 eV, and at 2.88 eV all of them do, a spread of 0.20 eV. The first polarisation lies nearly perpendicular to the ab plane and the last at 23° from a, 72° apart.", "Up to 10 eV, the mean ε₂, smoothed by 0.1 eV, has peaks of 22 at 4.4 eV and 3.2 at 8.5 eV.", "The mean index rises by 0.3662 from 656 to 486 nm, for an Abbe number of 6.1, which doesn't count, since the crystal absorbs at or near those wavelengths.", "Sunlight (AM1.5G) offers 11.6 mA/cm² above the band gap of 2.14 eV, of which a film 500 nm thick on a mirror, with no reflection at its front, absorbs 3.6 by direct transitions. With only the radiative loss of a perfect absorber with that gap, a film's efficiency would be 5.9%. With so indirect a gap a real film also absorbs with a phonon's help, as silicon does, and could be far more efficient.", "Spin–orbit coupling, which is left out, narrows the least direct gap by 0.50 eV, and may move the onsets by as much. A solar cell's efficiency could be far from this one.", "The remaining notes are on the crystal's structure and ground state.", "Spin–orbit coupling narrows the gap in r²SCAN+rVV10 little, if at all. In our tests on such compounds of Pb, Bi or Po, that gap was typically 20 to 30% narrower than HSE06's, which may itself be too wide."]}, "run_times": {"this_property": ["HSE06 single point with band energies (8 atoms, 45 k-points, bands at 6 k-points): 25 s on 16 vCPUs (Intel Xeon).", "r²SCAN+rVV10 single point with independent-particle optics (8 atoms, 80 k-points, 108 bands, k·p interpolation between the k-points): 1.7 min on 4 vCPUs (Intel Xeon).", "r²SCAN+rVV10 single point with independent-particle optics (8 atoms, 80 k-points, 1 k-point for the optics, 26 empty bands): 34 s on 4 vCPUs (Intel Xeon).", "Together these used 16 vCPU-minutes."]}}